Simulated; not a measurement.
{"title": "H₂O adding across the Si–N back bond (to *NH) of (*N)₂(*NH)SiF, on β-Si₃N₄(0001) with 6.0 NH₂ and 6.0 NH per nm² (strained by -4%)", "sort": "addition across a back bond", "process": "chemical etching, by neutral molecules or atoms in a vacuum, with no ions, light or solvent", "equation": "(*N)₂(*NH)SiF + H₂O(g) → (*N)₂SiF(OH)···*NH₂", "notation": "A star marks an atom that is bound to the rest of the solid, a dot a dangling bond, and (g) one molecule or atom in the gas.", "surface": "β-Si₃N₄(0001) with 6.0 NH₂ and 6.0 NH per nm². The slab was compressed by 4% along both directions of its plane, and its held atoms kept their heights. On the reacting Si atom, F took the place of NH₂.", "molecules": ["H₂O, water"], "series": [{"series": "A molecule breaks one of a surface atom's bonds (the proton's relay: none; the surface: β-Si₃N₄(0001) with 6.0 NH₂ and 6.0 NH per nm²; the site: 1; the bond: to *NH (a back bond); the atom's end groups: F; the atom's bonds to the solid: 3; the strain, in %: -4)", "what_changes": "the etchant", "here": "H₂O"}, {"series": "A molecule breaks one of a surface atom's bonds (the etchant: H₂O; the proton's relay: none; the surface: β-Si₃N₄(0001) with 6.0 NH₂ and 6.0 NH per nm²; the site: 1; the bond: to *NH (a back bond); the atom's end groups: F; the atom's bonds to the solid: 3)", "what_changes": "the strain, in %", "here": "-4"}], "method": {"slab": "The slab was cut from the bulk crystal, with five atomic planes. Its lowest layers are held at the bulk's places, and their cut bonds are capped with H. Its top was annealed with the learned potential PET-MAD-S 1.6, and r²SCAN+rVV10 then chose among several forms. For this record DFT relaxed all but the 60 held atoms of the slab's 157 (Si₄₅N₆₈H₄₃F), in a periodic cell of 12.63 by 12.63 Å at 120° (1.38 nm²) that is 25 Å high. The cell's sides and the held atoms' places were set beforehand, with our DFT code, another plane-wave PAW code.", "dft": "Plane-wave PAW DFT in VASP 6.6.1, with a cutoff of 500 eV, the Γ point alone, Gaussian smearing of 0.01 eV and a dipole correction. Each gas is one molecule in a box, at the same cutoff. The PAW datasets are VASP's F_GW_new, H_GW, N_GW_new, O_GW_new and Si, whose projectors are applied in real space on slabs. Structures were converged on r²SCAN+rVV10's own forces, to 0.03 eV/Å unless a doubt says otherwise, by our optimiser, in which a learned potential only chooses the next point. Each energy is then a single point from a fresh start, with its total moment held at a whole number. Where a closed shell on a slab had orbitals that polarise easily, or a narrow gap, a start with opposed moments was tried too, and a triplet if that won, if the gap was narrow or, in r²SCAN+rVV10, if one atom had filled and empty levels close together. A molecule with a small gap was tried at other total moments. Other methods began from r²SCAN+rVV10's moments, and on a slab kept an open shell's total. The lowest state is given, and that search can miss a lower one. The values in HSE06-D3(BJ), rev-vdW-DF2 and RPBE are such single points on r²SCAN+rVV10's structures, and not those methods' own minima or saddles. RPBE has no dispersion term, so can put a state that dispersion binds, as it does a large adsorbed molecule, far too high. Short launches in RPBE start each run, seed its spins, and print the charges of r²SCAN+rVV10's orbitals, which they then hold still. Their energies and forces, of which VASP can warn, aren't used. HSE06's exact exchange is on VASP's coarser grid (PRECFOCK = Fast), which by an estimate puts about 1% of such cases off by 0.02 to 0.05 eV, or over 10% of a small value.", "search": "Paths were searched with the potential PET-MAD (PET-MAD-S 1.6, learned from r²SCAN without spin), with D3(BJ) added. From 1 choice of reacting atoms it relaxed 173 poses with the bonds half made, tried to climb from 23 of them to saddles, and drove the bonds from 16 other starts, and found 38 paths, repeats included. 3 of the lowest paths were then tried in DFT. The record gives one that runs downhill from the gas if there is one, and otherwise the lowest, preferring those without side reactions. Each saddle has a negative curvature in DFT, and was followed down on both sides. A lower path, or another reaction altogether, may exist. Any barrier between the gas and the path's start wasn't searched for in DFT. Beside those counts, a second search from 37 new starts, with another learned potential, offered DFT one further path. The lowest product was also sought by a second search, from new starts.", "clusters": "A value “on a cluster” is the slab's in HSE06-D3(BJ), plus the named method's less HSE06-D3(BJ)'s on H10FN3OSi2, which is cut from each structure around the reacting atoms, with H on its 7 cut bonds. A gas is its own cluster. Those runs are PySCF's, all-electron and scalar-relativistic (X2C), with density fitting and no counterpoise correction. The functionals are in x2c-TZVPPall with added diffuse functions, and the VV10 and rVV10 terms are evaluated on densities that were converged without them. CCSD(T) is on restricted Hartree–Fock orbitals in x2c-TZVPPall, with a frozen core, and without the empty natural orbitals that MP2 and HSE06 hardly fill. MP2 adds those orbitals and the step to x2c-QZVPPall with diffuse functions, without extrapolating. Whatever the cluster leaves out, such as most of a molecule's binding by dispersion, stays the hybrid's. As a test of the cut, the change from r²SCAN+rVV10 to HSE06-D3(BJ) in the barrier differs by 0.01 eV between cluster and slab, or 1% of that value. In six steps of deposition, ωB97M-V's values on a cluster lay a mean 0.07 eV (6%) from its values on the whole slab in our DFT code, mostly binding more, and 0.19 eV (25%) for one adsorption.", "zero_point_terms": "They are harmonic, from the vibrations of 10 atoms at and around the reacting bonds, with all the others held. DFT's are from central differences of 0.03 Å, which soften the turning of an X–H, so that a free H₂'s or HF's reads up to about 200i cm⁻¹. "}, "known_errors": ["Where 17 saddles from the same search were set against experiments, mostly for small molecules on silicon and metals, r²SCAN+rVV10's energy from the gas was off by 0.38 eV on average (70% of their mean size), and too low in 16. Against seven measured activation energies of eliminations from silanes, halodisilanes and germanes in the gas, r²SCAN+rVV10 with zero-point terms was off by 0.18 eV on average (8%), and missed our mark on the changes between like reactions (0.28 eV off, or about 100% of their mean size). On those molecules ωB97M-V (7%) and CCSD(T) (5%) met our marks. The highest step of one atom's removal didn't predict the measured activation energies of eight whole etches of Si and SiO₂, and missed our mark. Three of those, all by halogens or their atoms, had a stage for which no path to a stable product was found, and the other five were off by 0.8 eV on average (about 80%). These checks, and any counts of repeated searches, are from calculations in our DFT code, another code. The quickest 26 of 28 steps that were searched afresh in both codes had the same sort of outcome, though in one a search found only a part of the path. Their r²SCAN+rVV10 barriers and other energies differed by a mean 0.018 eV (under 2%), and by at most 0.05 eV but for two reaction energies (0.13 and 0.28 eV), whose searches probably found different products. The other 2 weren't compared.", "In a random 44 steps with a whole barrier, a harder search from another seed moved that by a mean 0.04 eV (3%), and lowered no highest saddle by over 0.05 eV, but in two it found only a barrier 0.3 or 0.5 eV (5 or 48%) higher. Of eight with a partial or stray path, it lowered one by 1.05 eV (75% of those barriers' mean). Of 11 with no barrier, it gave a saddle in one. ", "Energies are electronic ones, extrapolated to no smearing, with no zero-point, thermal or entropy terms and no spin–orbit coupling. They hold for this slab and coverage, and the slab's size wasn't varied for this case."], "doubts": ["The crystal's own narrow channels run straight through the slab, to its held back."], "reacting_bonds": {"mechanism_searched": "The reacting Si atom gains OH, and its N gains H. The learned potential found no product in which those two stay apart, so they may keep a dative bond (···).", "site_and_mechanism": "directly", "bonds_to_form": ["Si85–O158", "N99–H159"], "bonds_to_break": ["O158–H159"], "bonds_free_to_break_or_stay": ["Si85–N99"]}, "outcome": "One saddle was found on the path.", "values": [{"quantity": "barrier", "definition": "The energy of the saddle less that of the adsorbed complex. The path itself starts 0.10 eV above the latter, and no barrier between those two was calculated.", "eV": {"r²SCAN+rVV10": 1.87, "CCSD(T) on a cluster": 2.1, "HSE06-D3(BJ)": 1.97, "rev-vdW-DF2": 1.85, "RPBE": 2.37, "ωB97M-V on a cluster": 2.04}, "agreement": "The slab's 3 methods with dispersion span 0.12 eV, or 6% of r²SCAN+rVV10's value.", "zero_point_term_to_add_eV": {"r²SCAN+rVV10": -0.06}}, {"quantity": "saddle's energy from the gas", "definition": "The energy of the saddle less that of the reactants apart. It's negative where the saddle lies below the gas's level.", "eV": {"r²SCAN+rVV10": 1.41, "CCSD(T) on a cluster": 1.69, "HSE06-D3(BJ)": 1.54, "rev-vdW-DF2": 1.42, "RPBE": 2.22, "ωB97M-V on a cluster": 1.62}, "agreement": "The slab's 3 methods with dispersion agree on the sign, and span 0.13 eV, or 9% of r²SCAN+rVV10's value. RPBE, without dispersion, has the same sign as r²SCAN+rVV10.", "zero_point_term_to_add_eV": {"r²SCAN+rVV10": 0.01}}, {"quantity": "reverse barrier", "definition": "The energy of the saddle less that of the path's end.", "eV": {"r²SCAN+rVV10": 0.76, "CCSD(T) on a cluster": 0.9, "HSE06-D3(BJ)": 0.77, "rev-vdW-DF2": 0.73, "RPBE": 0.82, "ωB97M-V on a cluster": 0.86}, "agreement": "The slab's 3 methods with dispersion span 0.04 eV, or 5% of r²SCAN+rVV10's value.", "zero_point_term_to_add_eV": {"r²SCAN+rVV10": -0.14}}, {"quantity": "adsorption energy", "definition": "The energy of the adsorbed complex less that of the reactants apart. It's negative where the gas binds, before it reacts. Only places near the reacting sites were searched.", "eV": {"r²SCAN+rVV10": -0.46, "CCSD(T) on a cluster": -0.41, "HSE06-D3(BJ)": -0.43, "rev-vdW-DF2": -0.42, "RPBE": -0.15, "ωB97M-V on a cluster": -0.43}, "agreement": "The slab's 3 methods with dispersion agree on the sign, and span 0.04 eV, or 9% of r²SCAN+rVV10's value. RPBE, without dispersion, has the same sign as r²SCAN+rVV10.", "zero_point_term_to_add_eV": {"r²SCAN+rVV10": 0.07}}, {"quantity": "reaction energy", "definition": "The energy of the path's end less that of the reactants apart. It's negative where the step releases energy. The product is the minimum in which this path ends, and may not be the lowest.", "eV": {"r²SCAN+rVV10": 0.65, "CCSD(T) on a cluster": 0.79, "HSE06-D3(BJ)": 0.77, "rev-vdW-DF2": 0.69, "RPBE": 1.39, "ωB97M-V on a cluster": 0.75}, "agreement": "The slab's 3 methods with dispersion agree on the sign, and span 0.12 eV, or 18% of r²SCAN+rVV10's value. RPBE, without dispersion, has the same sign as r²SCAN+rVV10.", "zero_point_term_to_add_eV": {"r²SCAN+rVV10": 0.15}}], "rate_constants": {"about": "log₁₀ of rates in s⁻¹ over one saddle at one site, by harmonic transition-state theory. Each takes its method's energies, and r²SCAN+rVV10's quantum vibrations of the atoms that the zero-point terms cover, with those under 50 cm⁻¹ raised to that. The spread is that of the methods with dispersion. It isn't the whole error, since tunnelling, other paths, anharmonic motion and the other atoms' entropy are left out. None is given where a barrier is too low for the theory, or from a molecule that the method binds by under 3kT. They haven't been checked against measurements, and aren't rates of growth or etching.", "tables": [{"of": "From the gas over the saddle. It's for a free site and an ideal gas at 1 Torr, and holds while adsorbed molecules mostly desorb again. None is given where they would mostly fill the site.", "rates": [{"celsius": 25, "log10_per_second": {"r²SCAN+rVV10": -21.9, "CCSD(T) on a cluster": -26.6, "HSE06-D3(BJ)": -24.1, "rev-vdW-DF2": -22.1, "RPBE": -35.5, "ωB97M-V on a cluster": -25.3}, "spread_in_decades": 4.7}, {"celsius": 250, "log10_per_second": {"r²SCAN+rVV10": -11.8, "CCSD(T) on a cluster": -14.5, "HSE06-D3(BJ)": -13.1, "rev-vdW-DF2": -12.0, "RPBE": -19.6, "ωB97M-V on a cluster": -13.8}, "spread_in_decades": 2.7}, {"celsius": 600, "log10_per_second": {"r²SCAN+rVV10": -6.4, "CCSD(T) on a cluster": -8.0, "HSE06-D3(BJ)": -7.2, "rev-vdW-DF2": -6.5, "RPBE": -11.1, "ωB97M-V on a cluster": -7.6}, "spread_in_decades": 1.6}]}, {"of": "From the adsorbed complex over the saddle. The molecule can desorb instead, so this doesn't rank gases by how readily they react.", "rates": [{"celsius": 25, "log10_per_second": {"r²SCAN+rVV10": -19.0, "CCSD(T) on a cluster": -22.9, "HSE06-D3(BJ)": -20.7, "rev-vdW-DF2": -18.6, "RPBE": null, "ωB97M-V on a cluster": -21.9}, "spread_in_decades": 4.3}, {"celsius": 250, "log10_per_second": {"r²SCAN+rVV10": -6.2, "CCSD(T) on a cluster": -8.4, "HSE06-D3(BJ)": -7.1, "rev-vdW-DF2": -5.9, "RPBE": null, "ωB97M-V on a cluster": -7.8}, "spread_in_decades": 2.5}, {"celsius": 600, "log10_per_second": {"r²SCAN+rVV10": 0.6, "CCSD(T) on a cluster": -0.7, "HSE06-D3(BJ)": 0.1, "rev-vdW-DF2": 0.8, "RPBE": null, "ωB97M-V on a cluster": -0.4}, "spread_in_decades": 1.5}]}, {"of": "Backwards from the path's end over the saddle.", "rates": [{"celsius": 25, "log10_per_second": {"r²SCAN+rVV10": 2.4, "CCSD(T) on a cluster": -0.1, "HSE06-D3(BJ)": 2.1, "rev-vdW-DF2": 2.9, "RPBE": 1.2, "ωB97M-V on a cluster": 0.5}, "spread_in_decades": 3.0}, {"celsius": 250, "log10_per_second": {"r²SCAN+rVV10": 7.0, "CCSD(T) on a cluster": 5.6, "HSE06-D3(BJ)": 6.8, "rev-vdW-DF2": 7.3, "RPBE": 6.3, "ωB97M-V on a cluster": 5.9}, "spread_in_decades": 1.7}, {"celsius": 600, "log10_per_second": {"r²SCAN+rVV10": 9.5, "CCSD(T) on a cluster": 8.7, "HSE06-D3(BJ)": 9.4, "rev-vdW-DF2": 9.7, "RPBE": 9.1, "ωB97M-V on a cluster": 8.9}, "spread_in_decades": 1.0}]}]}, "notes": ["A separate search over sites and conformers found no product of this equation alone that lies more than 0.05 eV below this path's."], "states": {"about": "All of these are r²SCAN+rVV10's, unless a key names another method. An atom's number is its place in the cell, and a bonded neighbour is any atom within about 1.3 times the sum of the covalent radii, which at a saddle can be a mere contact. Energies count from the surface before the step, with any arriving gas far away. An imaginary wavenumber is from DFT's curvature along a direction that the optimiser's model gave, so its size is roughly a lower limit. Stiff vibrations are the harmonic ones above 1300 cm⁻¹, of the atoms around the reacting bonds alone. A slab's gap and edges are those of the whole thin slab at its k-points, surface states and underside included, so they aren't the material's own. Where a molecule has no bound empty level, its LUMO is a state of its box. The dipole is the whole cell's, and is positive where its positive end is on top. Bader's charges are from VASP's smooth valence density, in basins that critic2 found, and in tests lay up to 0.23 e from those of our DFT code (about 6% of Si's, and 10% of H's). ", "in_order": [{"state": "the surface before the step", "is": "a minimum", "lengths_Å": {"Si85–N99": 1.68}, "stiff_vibrations_per_cm": [3401], "bonded_neighbours_Å": {"Si85": "F157 1.61, N99 1.68, N94 1.69, N79 1.70", "N99": "H132 1.02, Si85 1.68, Si72 1.71"}, "bader_charges_e": {"Si85": 3.16, "N99": -2.02}, "gap_eV": {"r²SCAN+rVV10": 3.71, "HSE06-D3(BJ)": 4.19}, "band_edges_from_the_vacuum_eV": {"r²SCAN+rVV10": {"highest_filled": -4.3, "lowest_empty": -0.59}, "HSE06-D3(BJ)": {"highest_filled": -4.89, "lowest_empty": -0.7}}, "dipole_e_Å": 0.55, "angles_deg": {"Si85–N99–Si72": 123}}, {"state": "the arriving gas", "is": "a molecule of H₂O", "lengths_Å": {"O158–H159": 0.96}, "stiff_vibrations_per_cm": [1629, 3778, 3882], "bonded_neighbours_Å": {"O158": "H159 0.96, H160 0.96", "H159": "O158 0.96"}, "bader_charges_e": {"O158": -1.25, "H159": 0.62}, "homo_lumo_gap_eV": {"r²SCAN+rVV10": 7.19, "HSE06-D3(BJ)": 7.95}}, {"state": "the adsorbed complex", "is": "a minimum off the path, the lowest that was found with the gas whole, which may lie at another site", "energy_eV": -0.46, "lengths_Å": {"O158–H159": 0.97, "H159–F157": 1.9, "O158–H145": 2.21}, "stiff_vibrations_per_cm": [1625, 3375, 3651, 3841], "bonded_neighbours_Å": {"H145": "N139 1.02", "F157": "Si85 1.63", "O158": "H160 0.96, H159 0.97", "H159": "O158 0.97"}, "bader_charges_e": {"H145": 0.46, "F157": -0.87, "O158": -1.32, "H159": 0.66, "sum over the atoms from the gas": 0.0}, "gap_eV": {"r²SCAN+rVV10": 3.65, "HSE06-D3(BJ)": 4.08}, "dipole_e_Å": 0.61}, {"state": "the path's start", "is": "a minimum", "energy_eV": -0.36, "lengths_Å": {"Si85–O158": 4.1, "N99–H159": 3.49, "O158–H159": 0.97, "Si85–N99": 1.68}}, {"state": "the saddle", "is": "a saddle", "energy_eV": 1.41, "lengths_Å": {"Si85–O158": 1.91, "N99–H159": 1.33, "O158–H159": 1.14, "Si85–N99": 1.82}, "angles_deg": {"H159–O158–Si85": 75, "N99–Si85–O158": 75, "O158–H159–N99": 132, "Si85–N99–H159": 74}, "imaginary_wavenumber_per_cm": 948, "stiff_vibrations_per_cm": [1533, 1955, 3254, 3341], "bonded_neighbours_Å": {"Si85": "F157 1.68, N94 1.71, N79 1.75, N99 1.82, O158 1.91", "N99": "H132 1.02, H159 1.33, Si72 1.70, Si85 1.82", "O158": "H160 0.99, H159 1.14, Si85 1.91", "H159": "O158 1.14, N99 1.33"}, "bader_charges_e": {"Si85": 3.16, "N99": -1.93, "O158": -1.41, "H159": 0.58, "sum over the atoms from the gas": -0.16}, "gap_eV": {"r²SCAN+rVV10": 3.73, "HSE06-D3(BJ)": 4.19}, "dipole_e_Å": 0.52}, {"state": "the path's end", "is": "a minimum", "energy_eV": 0.65, "lengths_Å": {"Si85–O158": 1.73, "N99–H159": 1.03, "O158–H159": 2.02, "Si85–N99": 1.88}, "stiff_vibrations_per_cm": [1648, 3091, 3209, 3808], "bonded_neighbours_Å": {"Si85": "F157 1.71, O158 1.73, N94 1.74, N79 1.80, N99 1.88", "N99": "H159 1.03, H132 1.04, Si72 1.74, Si85 1.88", "O158": "H160 0.96, Si85 1.73", "H159": "N99 1.03"}, "bader_charges_e": {"Si85": 3.17, "N99": -1.81, "O158": -1.42, "H159": 0.5, "sum over the atoms from the gas": -0.31}, "gap_eV": {"r²SCAN+rVV10": 3.63, "HSE06-D3(BJ)": 4.13}, "dipole_e_Å": 0.59}]}, "structures": {"about": "Positions in Å of the reacting groups and the atoms that hold them, with the vacuum along +z. The minima and saddles are r²SCAN+rVV10's. The slab is periodic in its plane, so two bonded atoms may be printed a cell apart.", "the path's start": "Si72 -1.08 2.30 11.61; N79 1.88 1.34 11.60; Si85 1.50 2.11 13.07; N94 2.11 3.66 13.31; N99 -0.17 2.27 13.06; H132 -0.47 3.04 13.67; F157 2.01 1.30 14.37; O158 0.12 0.14 16.39; H159 -0.71 0.30 15.89; H160 0.80 0.41 15.76", "the saddle": "Si72 -1.10 2.33 11.58; N79 1.82 1.31 11.67; Si85 1.58 1.97 13.27; N94 2.12 3.59 13.37; N99 -0.18 2.38 13.01; H132 -0.55 3.08 13.66; F157 2.81 1.30 14.18; O158 0.61 0.80 14.42; H159 -0.17 1.26 13.73; H160 0.99 -0.07 14.14", "the path's end": "Si72 -1.12 2.34 11.54; N79 1.79 1.32 11.70; Si85 1.54 1.91 13.38; N94 2.11 3.55 13.37; N99 -0.23 2.41 13.04; H132 -0.42 3.31 13.53; F157 2.92 1.20 14.08; O158 0.77 1.27 14.80; H159 -0.80 1.82 13.65; H160 1.42 0.78 15.30"}, "run_times": ["search for the lowest product with the learned potential PET-MAD and D3(BJ), 2 runs (160 atoms): 475 to 884 s each on 16 vCPUs (AMD EPYC).", "search for the step's paths with the learned potential PET-MAD and D3(BJ) (160 atoms): 4,325 s on 16 vCPUs (AMD EPYC).", "starts for a second search with the learned potential PET-MAD and D3(BJ) (160 atoms): 437 s on 8 vCPUs (AMD EPYC).", "searches for saddles and their ends with a learned potential, and not DFT (160 atoms): 57 s on one shared H100.", "single points on a second search's paths with the learned potential PET-MAD and D3(BJ) (160 atoms): 66 s on 4 vCPUs (Intel Xeon).", "first guesses at the step's saddles with the learned potential PET-MAD and D3(BJ) (160 atoms): 634 s on 16 vCPUs (AMD EPYC).", "relaxations with a learned potential, and not DFT (160 atoms): 27 s on one shared H100.", "checks of the proposed structures with the learned potential PET-MAD and D3(BJ) (160 atoms): 33 s on 8 vCPUs (AMD EPYC).", "single points of a molecule or a capped cluster in HSE06-D3(BJ), ωB97M-V, r²SCAN+rVV10, in a triple-zeta basis, in PySCF, 5 runs (3 to 17 atoms): 12 to 108 s each on 8 vCPUs (AMD EPYC).", "CCSD(T) of a molecule or a capped cluster in a triple-zeta basis, with MP2 in a quadruple-zeta one, in PySCF, 2 runs (3 to 14 atoms): 6 to 93 s each on 8 vCPUs (AMD EPYC).", "CCSD(T) of a molecule or a capped cluster in a triple-zeta basis, with MP2 in a quadruple-zeta one, in PySCF, 3 runs (17 atoms): 232 to 275 s each on 16 vCPUs (AMD EPYC)."]}